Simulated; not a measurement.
{"formula": "RhCuZn6", "space_group": "Pmm2", "property": "relaxed structure and formation energy", "method": {"name": "r²SCAN", "program": "dft", "known_error": "On alloys and other crystals with few anions or none in our tests, it missed measured formation enthalpies by 0.05 eV per atom and volumes by 1.5% on average. Its competing phases and elements may have used any of our builds. Put on one zero, their energies agreed within 0.13 meV per atom in nine of ten, but about one magnetic run in fifty ended in another state."}, "notes": ["A learned potential took the relaxation's first steps, and DFT finished it. No distortion of lower symmetry was looked for, except any that an order of spins or orbitals brings, so the crystal may be unstable against one.", "The hull is built from a list of measured and predicted phases of these elements, in the same method. Most of those were relaxed by a learned potential and then loosely by DFT, which in a few left the potential's cell as it was.", "In our tests the cohesive energies of 22 transition metals missed by 0.4 eV per atom on average, and a compound carries its elements' errors in proportion.", "The states at the Fermi level are averaged over about 0.1 eV.", "A label such as Zn1 counts that element's sites, in the structure's order.", "The formation energy is relative to fcc Rh, fcc Cu and hcp Zn.", "Our list of phases has no other structure of this formula, so none was compared."], "values": {"formation_energy_eV_per_atom": -0.219, "energy_above_hull_meV_per_atom": 32, "cohesive_energy_eV_per_atom": 2.49, "band_gap_eV": 0.0, "states_at_fermi_level_per_eV_per_atom": 0.27, "unenhanced_sommerfeld_coefficient_mJ_per_K2_per_mol_of_atoms": 0.64, "density_g_per_cm3": 8.7, "volume_Å3_per_atom": 13.34, "magnetic_order": "none", "dimensions_of_bonding": 3, "is_polar": true, "nearest_neighbours_Å": {"Cu–Zn": 2.58, "Zn–Zn": 2.6, "Rh–Zn": 2.62}, "neighbours": {"Rh": "12 Zn at 2.62 to 2.72 Å [anticuboctahedron]", "Cu": "12 Zn at 2.58 to 2.72 Å [anticuboctahedron]", "Zn1": "2 Cu at 2.58 Å, 2 Rh at 2.64 Å and 8 Zn (2 at 2.65, 4 at 2.66 and 2 at 2.79 Å) [anticuboctahedron]", "Zn2": "2 Rh at 2.62 Å, 2 Cu at 2.64 Å and 8 Zn (4 at 2.65, 2 at 2.68 and 2 at 2.76 Å) [anticuboctahedron]", "Zn3": "8 Zn at 2.62 to 2.79 Å, 2 Cu at 2.65 Å and 2 Rh at 2.69 and 2.72 Å [anticuboctahedron]", "Zn4": "8 Zn at 2.60 to 2.76 Å, 2 Rh at 2.64 Å and 2 Cu at 2.69 and 2.72 Å [anticuboctahedron]"}, "shortest_distances_of_other_pairs_Å": {"Rh–Cu": 3.73}, "lowest_mixture_of_other_formulas": [{"formula": "Rh2Zn11", "space_group": "I-43m", "share_of_atoms": 0.455, "formation_energy_eV_per_atom": -0.275, "structure_is_from": "the Materials Project"}, {"formula": "Cu5Zn8", "space_group": "I-43m", "share_of_atoms": 0.325, "formation_energy_eV_per_atom": -0.126, "structure_is_from": "the Materials Project"}, {"formula": "RhZn3", "space_group": "I4/mmm", "share_of_atoms": 0.22, "formation_energy_eV_per_atom": -0.386, "structure_is_from": "Alexandria"}], "energy_above_that_mixture_meV_per_atom": 32}, "structure": {"cell": {"a": 4.262, "b": 5.283, "c": 4.738}, "sites": [["Rh", "1a", 0, 0, 0], ["Cu", "1d", 0.5, 0.5, 0.326], ["Zn", "1b", 0, 0.5, 0.0205], ["Zn", "1c", 0.5, 0, 0.3201], ["Zn", "2g", 0, 0.2476, 0.5035], ["Zn", "2h", 0.5, 0.2535, 0.8294]], "relaxed_in": "r²SCAN", "before_relaxation": {"source": "a calculated one from the Open Quantum Materials Database", "space_group": "Pmm2", "cell": {"a": 4.305, "b": 5.32, "c": 4.806}, "sites": [["Rh", "1a", 0, 0, 0], ["Cu", "1d", 0.5, 0.5, 0.3265], ["Zn", "1b", 0, 0.5, 0.0136], ["Zn", "1c", 0.5, 0, 0.3147], ["Zn", "2g", 0, 0.2468, 0.502], ["Zn", "2h", 0.5, 0.2531, 0.8255]]}}, "notes_on_the_results": {"notes": ["No lower state came from starting with parallel or opposed spins."]}, "run_times": {"relaxation_and_ground_state": ["The learned potential PET-MAD, first guess at the structure, which DFT may not use (8 atoms): 23 s on 4 vCPUs (Intel Xeon).", "r²SCAN single point, 9 runs (8 atoms): from 11 s (300 k-points, light settings) to 24 s (300 k-points, spin-polarised, light settings) on 4 vCPUs (AMD EPYC), summing to 2.5 min.", "r²SCAN single point, 4 runs (16 atoms, spin-polarised, light settings): from 14 s (160 k-points) to 16 s (168 k-points) on 16 vCPUs (AMD EPYC), summing to 61 s.", "r²SCAN relaxation, 2 runs (8 atoms): 9 s (360 k-points, 5 steps) and 13 s (864 k-points, 4 steps) on 16 vCPUs (AMD EPYC).", "r²SCAN single point with band energies (8 atoms, 420 k-points, bands at 360 k-points): 12 s on 16 vCPUs (AMD EPYC).", "Together these used 37 vCPU-minutes."]}}